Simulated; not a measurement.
{"material": "amorphous Ti₄₃Nb₃₆Ta₂₁ oxide", "family": "optical oxide films and glasses", "design": {"base": "Ti", "second": "Ta", "second_percent": 21, "third": "Nb", "third_percent": 36, "fourth": null, "fourth_percent": 0}, "nominal_atomic_percent": {"Nb": 10.96, "O": 69.56, "Ta": 6.39, "Ti": 13.09}, "method": "One cell of this glass, which learned potentials quenched from the melt and DFT then relaxed. One cell's values scatter about the glass's. Springs kept the hot anions from pairing. So fast a quench leaves more disorder than a real glass has, and the composition may really crystallise or unmix. VASP then calculated the cells in r²SCAN+rVV10 at one k-point, without spin. A cell counts as relaxed if no force is over 0.15 eV/Å. A learned potential proposes how the ions follow a strain or a field, and directions in which it slides are pinned. That can leave one cell's modulus a fifth too high. The moduli are Voigt's averages, an upper bound. Neighbours are counted within 1.32 times the cation's usual distance to its three nearest anions, and their means are over the cations. The mean bond length averages each kind of bond's median. The formation energy is from the elements' crystals and molecules, whose runs had their own cutoff and k-meshes, with no correction. The electrons' responses are plain r²SCAN's. The spectrum is of independent electrons on a finer mesh, with the empty bands raised by HSE06's shift. Tauc's line is fitted where α is 30,000 to 200,000 per cm, and no gap is given where it ends well below the cells' lowest transitions. The index is at 633 nm, from ε∞ in a finite field, with that spectrum's dispersion.", "check_against_measurements": {"summary": "Against measurements on dense films and bulk glasses of oxides and oxynitrides, this method's mean error, and its root-mean-square error in a change, were: density 1% low and 5% (45 cases); Young's modulus 18% low and 21% (29 cases); index 1% high and 3% (34 cases); dielectric constant κ 3% low and 37% (76 cases); Tauc gap 13% low and 23% (31 cases, and 1 with no value). Over amorphous materials of all sorts, they were 1% high and 2% for 50 bond lengths, and 1% high and 13% for 53 coordination numbers. No formation energy or thermal conductivity was compared.", "properties": {"density": {"bar": "met", "least_change_taken_as_resolved": "12%"}, "Young's modulus": {"bar": "missed, with an error in a change of 21% (23% among films), against a bar of 11% and 64% for predicting no change", "least_change_taken_as_resolved": "26%"}, "refractive index": {"bar": "missed, with an error in a change of 4.1% among films, against a bar of 3.5% and 19% for predicting no change", "least_change_taken_as_resolved": "7%"}, "dielectric constant κ": {"bar": "missed, with an error in a change of 37% (45% among films), against a bar of 15% and 90% for predicting no change", "least_change_taken_as_resolved": "57%"}, "Tauc gap": {"bar": "missed, with an error in a change of 23%, against a bar of 9% and 39% for predicting no change", "least_change_taken_as_resolved": "26%"}, "mean bond length": {"bar": "missed, with an error in a change of 2.7% among films, against a bar of 2% and 22% for predicting no change", "least_change_taken_as_resolved": "4%"}, "mean coordination number": {"bar": "missed, with an error in a change of 13% (15% among films), against a bar of 10% and 69% for predicting no change", "least_change_taken_as_resolved": "17%"}}}, "atoms_in_the_cell": {"Nb": 11, "O": 71, "Ta": 7, "Ti": 13}, "density_g_per_cm3": 5.1, "youngs_modulus_gpa": 94.675, "mean_coordination": 5.71, "mean_bond_length_angstrom": 1.96, "formation_energy_ev_per_atom": -3.062, "static_dielectric_constant": 25.127, "refractive_index": 2.267, "tauc_gap_ev": 4.123, "bulk_modulus_gpa": 70.208, "shear_modulus_gpa": 37.12, "electronic_dielectric_constant": 4.865, "hse06_gap_between_levels_at_gamma_ev": 4.225, "failures": [], "structure_from_the_learned_potential": {"cubic_cell_side_angstrom": 10.98, "positions_angstrom": {"Nb": [[3.944, 7.573, 0.216], [0.078, 1.609, 8.328], [7.378, 5.489, 7.067], [4.62, 4.553, 1.487], [7.251, 5.702, 10.799], [8.591, 10.725, 3.174], [2.898, 5.003, 9.676], [8.141, 1.035, 10.119], [8.907, 4.984, 2.865], [2.485, 4.625, 4.456], [5.808, 0.454, 7.196]], "O": [[2.322, 9.996, 3.19], [5.778, 5.362, 6.157], [3.342, 3.591, 5.678], [6.178, 0.687, 0.004], [3.269, 9.293, 10.366], [10.323, 3.267, 8.675], [10.387, 9.712, 6.443], [5.546, 8.785, 10.881], [6.998, 2.475, 9.51], [4.275, 1.104, 6.161], [6.73, 2.573, 4.287], [4.086, 10.11, 8.153], [9.213, 2.19, 0.006], [10.16, 0.861, 2.323], [10.728, 1.599, 6.502], [0.04, 9.077, 1.35], [4.239, 1.154, 3.452], [9.927, 6.444, 2.26], [10.634, 9.905, 3.757], [1.08, 4.718, 10.463], [10.376, 7.094, 7.211], [6.512, 10.637, 8.822], [9.118, 0.848, 4.76], [5.339, 2.631, 1.496], [3.848, 0.784, 10.782], [3.903, 6.629, 9.494], [9.081, 5.016, 10.404], [1.372, 5.794, 5.525], [1.539, 1.891, 1.902], [5.841, 7.725, 4.022], [10.365, 8.647, 9.986], [3.88, 8.033, 2.134], [3.719, 6.333, 4.4], [10.478, 3.792, 1.643], [5.554, 4.82, 3.093], [2.325, 8.234, 6.205], [5.647, 4.265, 10.693], [1.485, 10.792, 0.541], [1.765, 5.5, 8.212], [1.854, 10.808, 6.073], [8.331, 3.986, 6.459], [3.366, 3.217, 10.833], [8.141, 9.338, 4.837], [3.164, 4.196, 2.726], [8.745, 9.036, 2.301], [6.496, 10.724, 3.565], [7.746, 5.678, 4.149], [10.017, 7.435, 4.646], [9.333, 3.338, 3.875], [7.844, 7.213, 6.659], [1.902, 7.583, 0.254], [7.962, 7.379, 0.0], [1.113, 0.992, 4.061], [4.782, 1.662, 8.561], [7.706, 1.141, 2.185], [4.145, 9.624, 4.707], [0.766, 2.076, 10.269], [1.223, 10.691, 8.82], [0.935, 3.659, 4.062], [8.42, 10.304, 0.004], [1.61, 8.237, 8.573], [5.628, 6.326, 0.878], [1.987, 2.13, 7.839], [6.057, 9.752, 6.443], [1.418, 7.596, 3.4], [3.939, 4.039, 8.427], [7.719, 4.698, 1.515], [6.987, 5.598, 8.88], [3.289, 5.638, 0.63], [9.423, 0.659, 8.774], [7.224, 1.462, 6.624]], "Ta": [[1.152, 9.103, 10.499], [10.459, 3.793, 10.602], [1.2, 6.849, 7.072], [3.187, 8.146, 3.828], [4.969, 10.313, 10.024], [5.269, 2.362, 10.378], [2.338, 9.742, 7.568]], "Ti": [[0.809, 10.849, 2.356], [3.55, 2.597, 7.291], [10.94, 0.117, 5.389], [10.664, 8.002, 3.034], [0.003, 2.579, 2.944], [6.296, 9.338, 4.723], [3.092, 0.263, 4.436], [6.043, 1.582, 2.916], [8.201, 2.471, 5.32], [9.329, 8.253, 6.03], [9.16, 8.774, 0.398], [5.83, 5.978, 4.388], [2.191, 1.626, 0.266]]}}, "structure_relaxed_by_dft": {"cubic_cell_side_angstrom": 10.963, "positions_angstrom": {"Nb": [[3.942, 7.542, 0.216], [0.07, 1.596, 8.299], [7.414, 5.486, 7.033], [4.635, 4.563, 1.5], [7.238, 5.671, 10.769], [8.608, 10.704, 3.137], [2.885, 4.996, 9.659], [8.129, 0.997, 10.101], [8.881, 4.945, 2.87], [2.48, 4.656, 4.442], [5.803, 0.453, 7.192]], "O": [[2.297, 9.985, 3.238], [5.801, 5.291, 6.168], [3.338, 3.547, 5.595], [6.164, 0.677, 0.03], [3.26, 9.265, 10.342], [10.307, 3.259, 8.658], [10.408, 9.686, 6.452], [5.552, 8.757, 10.891], [7.009, 2.465, 9.516], [4.263, 1.083, 6.143], [6.725, 2.582, 4.308], [4.098, 10.127, 8.15], [9.208, 2.157, 0.001], [10.15, 0.813, 2.269], [10.638, 1.608, 6.47], [0.056, 9.056, 1.364], [4.248, 1.146, 3.414], [9.91, 6.408, 2.28], [10.625, 9.881, 3.759], [1.09, 4.665, 10.461], [10.287, 7.059, 7.233], [6.518, 10.64, 8.826], [9.117, 0.809, 4.72], [5.34, 2.656, 1.487], [3.848, 0.782, 10.748], [3.904, 6.639, 9.472], [9.052, 4.976, 10.419], [1.36, 5.783, 5.549], [1.535, 1.886, 1.881], [5.86, 7.72, 4.007], [10.325, 8.671, 9.976], [3.839, 7.997, 2.142], [3.728, 6.34, 4.441], [10.438, 3.763, 1.649], [5.549, 4.834, 3.114], [2.293, 8.246, 6.187], [5.613, 4.276, 10.633], [1.504, 10.762, 0.536], [1.71, 5.562, 8.249], [1.838, 10.828, 6.065], [8.365, 3.967, 6.436], [3.35, 3.194, 10.746], [8.152, 9.338, 4.823], [3.162, 4.233, 2.714], [8.752, 8.973, 2.325], [6.514, 10.709, 3.512], [7.744, 5.639, 4.177], [10.012, 7.422, 4.674], [9.322, 3.298, 3.872], [7.771, 7.233, 6.583], [1.883, 7.537, 0.242], [7.943, 7.354, 0.013], [1.08, 1.026, 4.043], [4.786, 1.73, 8.515], [7.717, 1.195, 2.167], [4.164, 9.639, 4.681], [0.742, 2.036, 10.247], [1.225, 10.716, 8.796], [0.918, 3.709, 4.011], [8.379, 10.285, 0.085], [1.575, 8.266, 8.553], [5.608, 6.315, 0.892], [1.959, 2.172, 7.791], [6.055, 9.747, 6.418], [1.417, 7.558, 3.409], [3.887, 4.093, 8.338], [7.663, 4.679, 1.536], [7.023, 5.603, 8.844], [3.279, 5.612, 0.619], [9.418, 0.614, 8.769], [7.251, 1.427, 6.614]], "Ta": [[1.15, 9.077, 10.493], [10.441, 3.75, 10.602], [1.147, 6.866, 7.072], [3.173, 8.147, 3.848], [4.963, 10.278, 10.027], [5.272, 2.349, 10.365], [2.336, 9.755, 7.55]], "Ti": [[0.82, 10.807, 2.343], [3.535, 2.627, 7.255], [10.915, 0.112, 5.376], [10.64, 7.963, 3.049], [0.012, 2.563, 2.965], [6.312, 9.335, 4.692], [3.133, 0.3, 4.449], [6.086, 1.603, 2.907], [8.216, 2.456, 5.33], [9.301, 8.254, 6.044], [9.133, 8.746, 0.414], [5.831, 5.976, 4.418], [2.187, 1.627, 0.246]]}}, "run_times": ["melt and quench on the learned potential PET-MAD-S 1.6 (with VASP's single points, to correct its pressure), 6 runs (98 to 102 atoms): 7,717 to 8,661 s each on 4 vCPUs (AMD EPYC).", "r²SCAN+rVV10 relaxation in VASP, 6 runs (98 to 102 atoms): 540 to 2,087 s each on 16 vCPUs (AMD EPYC, Intel Xeon).", "r²SCAN response to a field in VASP, 4 runs (98 to 102 atoms): 1,986 to 4,086 s each on 16 vCPUs (AMD EPYC, Intel Xeon).", "r²SCAN+rVV10 force constants in VASP, 4 runs (98 to 102 atoms): 888 to 1,403 s each on 16 vCPUs (AMD EPYC, Intel Xeon).", "r²SCAN+rVV10 elastic constants in VASP, 6 runs (98 to 102 atoms): 1,134 to 2,050 s each on 16 vCPUs (AMD EPYC, Intel Xeon).", "HSE06 levels in VASP, 4 runs (98 to 102 atoms): 273 to 511 s each on 16 vCPUs (AMD EPYC, Intel Xeon).", "r²SCAN optical spectrum in VASP, 4 runs (98 to 102 atoms): 686 to 863 s each on 16 vCPUs (AMD EPYC, Intel Xeon).", "r²SCAN response to a field in VASP (again, by damped steps, as the Born charges had missed their sum rule), 2 runs (98 to 102 atoms): 2,943 to 4,467 s each on 16 vCPUs (Intel Xeon)."]}